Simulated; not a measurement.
{"formula": "InVO4", "space_group": "Cmcm", "property": "refractive index and optical absorption", "method": {"name": "r²SCAN by independent particles, moved to HSE06's gap, without excitons, local fields, phonons or spin–orbit coupling", "program": "dft", "known_error": "In our tests on 54 crystals with direct gaps over 1.2 eV, it missed the refractive index measured below the gap by 3% on average, while Abbe numbers were about a quarter too high, and absorption near the edge was often only half the measured."}, "notes": ["The onsets share the error of HSE06's gap. In our tests on 35 oxides of early transition metals to which it gave over 4 eV, HSE06's gap was always wider than the measured one, mostly an edge of absorption, by 1.0 eV on average.", "Coordinates of k are in the reciprocal axes of the conventional cell.", "The remaining notes are on the crystal's structure and ground state.", "In our tests on thirteen oxides of pentavalent V, the gap in r²SCAN was from 13% narrower than the measured one to 30% wider, and more often wider."], "structure": {"cell": {"a": 5.745, "b": 8.523, "c": 6.645}, "sites": [["In", "4a", 0, 0, 0], ["V", "4c", 0, 0.3599, 0.25], ["O", "8f", 0, 0.248, 0.0458], ["O", "8g", 0.2431, 0.9752, 0.25]], "relaxed_in": "r²SCAN", "starting_structure": "a measured one from the Crystallography Open Database"}, "values": {"refractive_index_at_long_wavelengths": 2.0, "electronic_permittivity": 4.0, "refractive_index_at_589_nm": 2.05, "refractive_index_at_589_nm_by_polarisation": {"along a": 2.01, "along b": 2.04, "along c": 2.1}, "birefringence_at_long_wavelengths": 0.089, "birefringence_at_589_nm": 0.09, "abbe_number": 27, "onset_of_direct_absorption_at_1_per_μm_eV": 4.97, "onset_above_band_gap_eV": 0.26, "onset_of_direct_absorption_at_10_per_μm_eV": 5.1, "direct_absorption_at_589_nm_per_μm": 0, "efficiency_of_an_ideal_solar_cell_0.5_μm_thick_by_direct_absorption_percent": 0.0}, "ground_state": {"method": "r²SCAN", "program": "dft", "energy_above_hull_meV_per_atom": 0, "magnetic_order": "none"}, "notes_on_the_results": {"notes": ["Every transition is moved up by 1.11 eV, which makes the least direct gap 4.71 eV, as in HSE06. That is also its band gap.", "The transition across r²SCAN's least direct gap, at the zone-boundary point k = (0, 1, 0), is forbidden or nearly so: its Kane energy 2|p|²/m is under 0.01 eV. The first transition at that point whose mean Kane energy is 1 eV or more lies 1.92 eV higher.", "Some polarisation reaches 1 per μm at 4.95 eV, and at 5.08 eV all of them do, a spread of 0.14 eV. By axis, it is first reached at 5.00 eV along a, 4.95 eV along b and 5.08 eV along c.", "Up to 12 eV, the mean ε₂, smoothed, has peaks of 5.1 at 5.6 eV, 4.6 at 6.6 eV, 6.2 at 7.5 eV and 6.4 at 8.7 eV."]}, "run_times": {"this_property": ["HSE06 single point with band energies (12 atoms, 45 k-points, bands at 1 k-point): 24 s on 16 vCPUs (Intel Xeon).", "r²SCAN single point with independent-particle optics, 2 runs (12 atoms, 128 k-points): 9 s (1 k-point for the optics, 31 empty bands) and 2.5 min (46 empty bands) on 4 vCPUs.", "Together these used 17 vCPU-minutes."]}}